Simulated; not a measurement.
{"formula": "Au3In", "space_group": "P6_3/mmc", "property": "plasma frequency and Fermi velocity", "method": {"name": "r²SCAN", "program": "The DFT code and BoltzTraP2 26.3.1", "known_error": "In our tests on 28 metals, its plasma frequencies missed the measured ones by 13% in the median and were mostly too high, most of all in the magnets Fe and FeSn, at 1.7 and 2.6 times the measured."}, "notes": ["BoltzTraP2 interpolated the bands from 780 irreducible k-points. The sums over the Fermi surface are at 300 K, without spin–orbit coupling. The plasma frequency is Drude's, unscreened. All electrons are taken to have one mean free path λ, which isn't calculated. Correlations that make electrons heavier are left out."], "structure": {"cell": {"a": 6.047, "c": 4.663}, "sites": [["Au", "6h", 0.8338, 0.6676, 0.25], ["In", "2c", "1/3", "2/3", 0.25]], "relaxed_in": "r²SCAN", "starting_structure": "a calculated one from the Alexandria database"}, "values": {"plasma_frequency_eV": 8.48, "rms_fermi_velocity_1e5_m_per_s": 12.9, "resistivity_times_mean_free_path_1e-16_ohm_m2": 9.11, "lowest_plasma_frequency_eV": 8.21, "highest_plasma_frequency_eV": 9.0, "resistivity_times_mean_free_path_along_best_axis_1e-16_ohm_m2": 8.3, "resistivity_times_mean_free_path_along_worst_axis_1e-16_ohm_m2": 9.58}, "ground_state": {"method": "r²SCAN", "program": "dft", "energy_above_hull_meV_per_atom": 9, "magnetic_order": "none"}, "notes_on_the_results": {"notes": ["The plasma frequency is 8.21 eV in the ab plane and 9.00 along c, with a root mean square of 8.48. On their own k-mesh, these sums have 0.31 states per eV and atom at the Fermi level.", "The resistivity times λ is 9.58 × 10⁻¹⁶ Ω m² in the ab plane and 8.30 along c, with a harmonic mean of 9.11.", "The remaining notes are on the crystal's structure and ground state.", "Another structure of this formula, a measured one (COD 1510500) in space group Pmmn, lies 8 meV per atom below the crystal."]}, "run_times": {"this_property": ["r²SCAN single point with band energies, 2 runs (8 atoms, 441 k-points): 16 s (bands at 60 k-points) and 19 s (bands at 128 k-points) on 4 vCPUs (AMD EPYC).", "r²SCAN single point with band energies, 5 runs (8 atoms, 441 k-points): from 8 s (bands at 297 k-points) to 18 s (bands at 780 k-points) on 16 vCPUs, summing to 67 s.", "BoltzTraP2, band interpolation and Boltzmann transport, 4 runs (8 atoms, 5 bands): from 7 s (60 irreducible k-points) to 17 s (780 irreducible k-points) on 4 vCPUs (AMD EPYC), summing to 44 s.", "Together these used 23 vCPU-minutes."]}}